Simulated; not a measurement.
{"formula": "C7H5NO4", "space_group": "P-1", "property": "relaxed structure and formation energy", "method": {"name": "r²SCAN+rVV10", "program": "dft", "known_error": "On molecular and organic crystals with hydrogen in our tests, none with a Hubbard U, it put 14 formation energies 0.1 eV per atom below their measured enthalpies, and made volumes 5% too small, on average. Its competing phases and elements may have used any of our builds. Put on one zero, their energies agreed within 0.13 meV per atom in nine of ten, but about one magnetic run in fifty ended in another state."}, "notes": ["A learned potential took the relaxation's first steps, and DFT finished it. No distortion of lower symmetry was looked for, except any that an order of spins or orbitals brings, so the crystal may be unstable against one.", "The hull is built from a list of measured and predicted phases of these elements, in the same method. Most of those were relaxed by a learned potential and then loosely by DFT, which in a few left the potential's cell as it was.", "The formation energy leaves out zero-point energy, which matters with so much hydrogen.", "The cohesive energy is relative to free atoms, and not to free molecules.", "An organic compound can lie far above the hull and still keep, since its bonds change only over high barriers.", "The groups are judged by their atoms' distances, and leave out bonds to metals.", "A label such as C1 counts that element's sites, in the structure's order.", "The formation energy is relative to graphite, H₂ molecules, O₂ molecules and N₂ molecules.", "Our list of phases has no other structure of this formula, so none was compared.", "In a crystal of molecules, the gap in r²SCAN+rVV10 was typically 35 to 45% narrower than by G₀W₀ in our tests."], "values": {"formation_energy_eV_per_atom": -0.294, "energy_above_hull_meV_per_atom": 396, "cohesive_energy_eV_per_atom": 5.11, "band_gap_eV": 2.98, "gap_is_direct": false, "least_direct_gap_eV": 3.17, "density_g_per_cm3": 1.72, "volume_Å3_per_atom": 9.5, "magnetic_order": "none", "covalent_groups_of_non_metals_per_formula_unit": {"C7H5NO4": 1}, "dimensions_of_bonding": 0, "is_polar": false, "nearest_neighbours_Å": {"H–O": 1.01, "C–H": 1.08, "O–N": 1.22, "C–O": 1.23, "C–C": 1.38}, "neighbours": {"C1, C5, C6 and C7": "1 H at 1.08 Å and 2 C at 1.38 to 1.39 Å (C–C–C 119 to 121°)", "C2": "2 O at 1.23 and 1.31 Å (123° apart) and 1 C at 1.48 Å", "C3": "3 C (1 at 1.39, 1 at 1.40 and 1 at 1.48 Å)", "C4": "2 C at 1.38 and 1.40 Å and 1 N at 1.47 Å", "H1, H3, H4 and H5": "1 C at 1.08 Å", "H2": "1 O at 1.01 Å, facing 1 O at 1.59 Å (O–H···O 177°)", "O1": "1 C at 1.23 Å", "O2 and O4": "1 N at 1.22 to 1.23 Å", "O3": "1 H at 1.01 Å and 1 C at 1.31 Å", "N": "2 O at 1.22 and 1.23 Å (124° apart) and 1 C at 1.47 Å"}, "lowest_mixture_of_other_formulas": [{"formula": "NH4HCO3", "space_group": "Pccn", "share_of_atoms": 0.588, "formation_energy_eV_per_atom": -0.965, "structure_is_from": "the Materials Project"}, {"formula": "C", "share_of_atoms": 0.324}, {"formula": "CO2", "space_group": "Pa-3", "share_of_atoms": 0.088, "formation_energy_eV_per_atom": -1.384, "structure_is_from": "the Materials Project"}], "energy_above_that_mixture_meV_per_atom": 396}, "measured": ["Measured at 20 K: a = 4.947 Å, b = 7.477 Å, c = 10.368 Å, α = 68.88°, β = 79.69° and γ = 70.86° (Zhurov and Pinkerton, The journal of physical chemistry. A, 2015; COD 1540706). The relaxed volume is 4.2% smaller. In the measured cell, the relaxed fractional coordinates put every atom within 0.06 Å of its measured place.", "Measured: volume 10.42 Å³/atom (298 K, diffraction).", "Measured: volume 9.92 Å³/atom (20 K, diffraction)."], "structure": {"cell": {"a": 4.918, "b": 7.378, "c": 10.195, "alpha": 68.28, "beta": 78.6, "gamma": 70.69}, "sites": [["C", "2i", 0.0093, 0.0688, 0.3113], ["C", "2i", 0.021, 0.3467, 0.8828], ["C", "2i", 0.0287, 0.2126, 0.8037], ["C", "2i", 0.1689, 0.7341, 0.2952], ["C", "2i", 0.1952, 0.8724, 0.3502], ["C", "2i", 0.198, 0.8764, 0.7818], ["C", "2i", 0.2132, 0.015, 0.8405], ["H", "2i", 0.0261, 0.1784, 0.3541], ["H", "2i", 0.2261, 0.3853, 0.0066], ["H", "2i", 0.3459, 0.7245, 0.8108], ["H", "2i", 0.3535, 0.824, 0.4256], ["H", "2i", 0.3647, 0.9697, 0.9185], ["O", "2i", 0.1958, 0.514, 0.1062], ["O", "2i", 0.2265, 0.3893, 0.4016], ["O", "2i", 0.2554, 0.297, 0.9462], ["O", "2i", 0.3952, 0.5027, 0.6423], ["N", "2i", 0.3466, 0.524, 0.3537]], "relaxed_in": "r²SCAN+rVV10", "before_relaxation": {"source": "a measured one from the Crystallography Open Database", "space_group": "P-1", "cell": {"a": 4.947, "b": 7.477, "c": 10.368, "alpha": 68.88, "beta": 79.69, "gamma": 70.86}, "sites": [["C", "2i", 0.007, 0.0635, 0.3125], ["C", "2i", 0.0204, 0.346, 0.8836], ["C", "2i", 0.0277, 0.2128, 0.8051], ["C", "2i", 0.1662, 0.7333, 0.2951], ["C", "2i", 0.1906, 0.8684, 0.3521], ["C", "2i", 0.1967, 0.8809, 0.7823], ["C", "2i", 0.211, 0.0174, 0.8421], ["H", "2i", 0.0275, 0.1709, 0.3553], ["H", "2i", 0.2274, 0.3853, 0.0062], ["H", "2i", 0.3462, 0.7316, 0.8101], ["H", "2i", 0.3457, 0.8209, 0.4286], ["H", "2i", 0.3588, 0.9737, 0.9211], ["O", "2i", 0.1941, 0.5168, 0.1062], ["O", "2i", 0.2239, 0.3936, 0.3977], ["O", "2i", 0.2552, 0.2968, 0.9466], ["O", "2i", 0.3981, 0.5023, 0.6451], ["N", "2i", 0.3438, 0.5255, 0.3516]]}}, "notes_on_the_results": {"notes": ["The strongest bonds, judged by their lengths, form separate C₇H₅O₄N groups, and the shortest contact between those is H–O at 1.59 Å. Between atoms other than H it is O–O at 2.60 Å.", "No moments survive from a start with parallel spins.", "The band gap is indirect, from a point near k = (0.55, 0.34, 0.05) to Γ. The least direct gap lies at a point near k = (0.53, 0.37, 0.1). Here k is in the reciprocal axes of the conventional cell."]}, "run_times": {"relaxation_and_ground_state": ["The learned potential PET-MAD, first guess at the structure, which DFT may not use (34 atoms): 3.5 min on 4 vCPUs (AMD EPYC).", "r²SCAN+rVV10 single point (34 atoms, 30 k-points, spin-polarised): 9 s on 16 vCPUs (AMD EPYC).", "r²SCAN+rVV10 relaxation, 3 runs (34 atoms): from 8 s (30 k-points, 2 steps) to 20 s (140 k-points, 2 steps) on 16 vCPUs (AMD EPYC), summing to 48 s.", "r²SCAN+rVV10 single point with band energies, 3 runs (34 atoms, 30 k-points): from 7 s (bands at 127 k-points) to 8 s (bands at 15 k-points) on 16 vCPUs (AMD EPYC), summing to 23 s.", "Together these used 35 vCPU-minutes."]}}